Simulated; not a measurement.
{"formula": "C8H5F", "space_group": "P2_1", "property": "band gap under pressure", "method": {"name": "r²SCAN+rVV10, from cells of slightly less and more volume with the shape and atoms relaxed, at 0 K", "program": "dft", "known_error": "In our tests of r²SCAN on nine mostly stiff crystals without moments, the gap's dE/d ln V was on average 1.0 eV from the measured one and its dE/dP 7 meV per GPa, though a soft crystal's error per GPa can be many times that."}, "notes": ["Its molecules, chains or layers are only weakly bound to one another, so the modulus, and any slope per GPa, is rough.", "The remaining notes are on the crystal's structure and ground state.", "In a crystal of molecules, the gap in r²SCAN+rVV10 was typically 35 to 45% narrower than by G₀W₀ in our tests."], "structure": {"cell": {"a": 6.962, "b": 5.862, "c": 7.206, "beta": 104.1}, "sites": [["C", "2a", -0.0068, 0, 0.3496], ["C", "2a", 0.1112, 0.8675, 0.3128], ["C", "2a", 0.1859, 0.5032, 0.1805], ["C", "2a", 0.2493, 0.7111, 0.2702], ["C", "2a", 0.3139, 0.3473, 0.132], ["C", "2a", 0.4155, 0.1025, 0.7335], ["C", "2a", 0.4535, 0.7573, 0.3137], ["C", "2a", 0.4851, 0.8988, 0.825], ["H", "2a", 0.1048, 0.6231, 0.6155], ["H", "2a", 0.2552, 0.1906, 0.0613], ["H", "2a", 0.2591, 0.1418, 0.6999], ["H", "2a", 0.3834, 0.7792, 0.8654], ["H", "2a", 0.5057, 0.9168, 0.3843], ["F", "2a", 0.009, 0.9551, 0.8608]], "relaxed_in": "r²SCAN+rVV10", "starting_structure": "a measured one from the Crystallography Open Database"}, "values": {"gap_slope_with_pressure_meV_per_GPa": -150, "gap_slope_with_log_volume_eV": 1.49, "least_direct_gap_slope_with_log_volume_eV": 1.08, "hydrostatic_bulk_modulus_GPa": 9.9}, "ground_state": {"method": "r²SCAN+rVV10", "program": "dft", "energy_above_hull_meV_per_atom": 354, "band_gap_eV": 3.76, "magnetic_order": "none"}, "notes_on_the_results": {"notes": ["With 2% less and more volume (steps of 0.02 in ln V), and the shape and atoms relaxed, the pressure changes by +0.21 and −0.18 GPa, which is a bulk modulus of 9.9 GPa. Each 1% of volume changes a by 0.20%, b by 0.19% and c by 0.57%, and the angles too.", "The r²SCAN+rVV10 gap changes by −31 meV when squeezed and by +29 meV when stretched, so dE/d ln V is 1.49 eV and dE/dP is −150.0 meV per GPa.", "The least direct gap changes by −22 meV when squeezed and by +21 meV when stretched, so its dE/d ln V is 1.08 eV and its dE/dP is −108.9 meV per GPa.", "The remaining notes are on the crystal's structure and ground state.", "Its volume ends 6% smaller than in the measured structure from which it began. The calculation leaves out thermal and zero-point expansion."]}, "run_times": {"this_property": ["r²SCAN+rVV10 relaxation in a fixed cell, 9 runs (28 atoms, 150 k-points): from 9 s (1 step) to 61 s (8 steps) on 16 vCPUs, summing to 5.0 min.", "r²SCAN+rVV10 single point with band energies, 3 runs (28 atoms, 36 k-points): from 12 s (bands at 62 k-points) to 15 s (bands at 52 k-points) on 16 vCPUs (Intel Xeon), summing to 42 s.", "Together these used 92 vCPU-minutes."]}}